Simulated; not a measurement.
{"formula": "In3HfF7", "space_group": "Cm", "property": "orbital make-up of the electronic states", "method": {"name": "r²SCAN, with Löwdin's projections of the states", "program": "our DFT code", "known_error": "In our tests on 61 crystals, our DFT code and VASP agreed within 0.05 eV on a centre and 1 point on a share nine times in ten, but another choice of orbitals often changes a share by 10 to 60% of itself, and typically moves a centre by 0.1 eV, or by 0.3 for an early metal's d and 0.7 for a metal's p."}, "notes": ["Our DFT code projects the states on free atoms' orbitals, made orthogonal by Löwdin's method, and our own script averages over energy, so counts and shares are approximate.", "A shell's centre is the mean energy of the middle 80% of its filled states, over all its element's atoms, and its marks are the means around their 10% and 90% points. Its count includes its share of the bonds, so a formally empty shell has one too.", "What a shell has below the lowest energy that is counted, as in the 2s bands of N, O and F, is left out, so its count can be short.", "Energies are from the valence-band top, and states are counted down to −12 eV, or −17 for In 5s. A shell may have gaps between its marks, so its centre is a mean and needn't be a level. Weight in a distant band can pull a mark far out, and the centre too.", "The shares of the highest filled and the lowest empty state are means over any states that are degenerate with them. Those within 0.3 eV can differ, since a flatter band nearby can outweigh that state.", "The rest of the states lies in shells that aren't named, such as most elements' outer s, or in no orbital, as between the atoms. Most metals' empty p shells aren't projected on, so their neighbours' counts and shares take in part of that weight.", "These states are calculated without spin–orbit coupling, which would split Hf 5d and In 5p.", "The remaining notes are on the crystal's structure and ground state.", "The gap of a halide in r²SCAN is typically 25 to 35% too narrow, by our tests."], "caution": "The crystal's structure or ground state is in some doubt; see the notes after the results.", "structure": {"cell": {"a": 8.403, "b": 8.125, "c": 7.126, "beta": 115.85}, "sites": [["In", "2a", 0, 0, 0], ["In", "4b", 0.0186, 0.2328, 0.5339], ["Hf", "2a", 0.5447, 0, 0.1023], ["F", "2a", 0.018, 0, 0.3307], ["F", "2a", 0.4137, 0, 0.2831], ["F", "2a", 0.6963, 0, 0.9519], ["F", "4b", 0.197, 0.3234, 0.3047], ["F", "4b", 0.3905, 0.1781, 0.9299]], "relaxed_in": "r²SCAN", "starting_structure": "a calculated one from the Alexandria database"}, "values": {"filled_shells": {"In 5s": {"electrons_per_atom": 1.7, "centre_eV": -1.71, "lower_mark_eV": -5.9, "upper_mark_eV": -0.3}, "In 5p": {"electrons_per_atom": 0.5, "centre_eV": -3.45, "lower_mark_eV": -6.1, "upper_mark_eV": -0.6}, "Hf 5d": {"electrons_per_atom": 1.5, "centre_eV": -5.88, "lower_mark_eV": -6.5, "upper_mark_eV": -4.8}, "F 2p": {"electrons_per_atom": 5.5, "centre_eV": -4.83, "lower_mark_eV": -6.2, "upper_mark_eV": -3.9}}, "shares_within_0.3_eV_of_the_valence_band_top_percent": {"In 5s": 75, "F 2p": 16, "In 5p": 7, "Hf 5d": 1, "the rest": 1}, "shares_within_0.3_eV_of_the_conduction_band_bottom_percent": {"In 5p": 81, "F 2p": 6, "In 5s": 6, "Hf 5d": 1, "the rest": 8}, "shares_of_the_highest_filled_state_percent": {"In 5s": 76, "F 2p": 17, "In 5p": 6, "the rest": 1}, "shares_of_the_lowest_empty_state_percent": {"In 5p": 81, "F 2p": 5, "In 5s": 5, "Hf 5d": 1, "the rest": 8}}, "ground_state": {"method": "r²SCAN", "program": "our DFT code", "energy_above_hull_meV_per_atom": 56, "magnetic_order": "none"}, "notes_on_the_results": {"notes": ["The remaining notes are on the crystal's structure and ground state.", "The crystal's relaxation moved far from the starting structure."]}, "run_times": {"this_property": ["Our DFT code, r²SCAN single point with density of states (11 atoms, 100 k-points, 900-point k-mesh for the density of states): 31 s on 16 vCPUs (AMD EPYC)."]}}